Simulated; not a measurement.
{"material": "amorphous SiO₂/largely crystalline HfO₂ with an oxide layer of 50% Ca and 50% Zr", "family": "dipole layers between amorphous silica and largely crystalline hafnia", "design": {"dopant": "Zr", "codopant": "Ca", "share": 50}, "added_cations_1e14_per_cm2": {"Ca": 3.63, "Zr": 3.63}, "method": "Learned potentials made this structure. NEP89 quenched the two films, and PET-MAD relaxed them, and then, with every mass set to 25 u, melted the middle of the stack at 5000 K, held it at 3200 K for 4.5 ps, cooled it to 1400 K in 9 ps and then to 100 K, and relaxed it. r²SCAN at 500 eV (PAW, Γ point, dipole correction) then relaxed it for up to 12 steps, towards 0.12 eV/Å. Atoms tagged 0 stayed where the potentials put them, and those tagged 2 moved as one body. The undoped stacks' and crystalline oxides' values were calculated beforehand in the DFT code, with the same PAW files. A threshold shift is the vacuum step of a blank, which is the same stack with a layer of HfO₂, less this stack's.", "check_against_measurements": "This method missed its check: for six elements, differences between mean shifts were 0.32 V off, where 0.25 was allowed and predicting no change gives 0.44. That supports a large change's direction, and not its size. The other quantities are unchecked. No measured shift was compared for Ca. No measured shift was compared for Zr.", "limits": "There is no silicon channel, gate metal or fixed charge, and the layer was put at the interface by hand. The potentials have no explicit long-range electrostatics. PET-MAD's energies favour large dipoles more than r²SCAN's do, so it probably exaggerates differences between layers. The slab's free faces can set its gap. The melt's height is fixed by an assumed volume for each oxide, which the added thickness mostly repeats.", "note": "This is one small glass. Its step scatters from glass to glass by 0.6 to 1.2 V, depending on the layer, so only the mean of many is a prediction. A state's shares are as the DFT code divides it among the atoms, and another division would give other shares.", "zero_of_the_shifts": "The blank only adds HfO₂ to HfO₂, which should shift nothing, yet its vacuum step lies 0.26 ± 0.05 V from that of the stack with no layer, for an unknown cause. So the zero of these shifts is unsure by about that much, and those from the blank were mostly more negative than the measured ones.", "threshold_shift_of_all_cells_V": {"mean": -0.482, "standard_error": 0.075, "cells": 127, "mean_from_the_stack_with_no_layer": -0.213}, "r2SCAN": {"vacuum_step_hafnia_less_silica_eV": -1.497, "slab_gap_eV": 3.634, "highest_filled_state_shares": {"O": 0.94, "Si": 0.04, "Hf": 0.0, "Zr": 0.0, "Ca": 0.01}, "lowest_empty_state_shares": {"O": 0.4, "Si": 0.0, "Hf": 0.6, "Zr": 0.0, "Ca": 0.0}, "threshold_shift_V": -0.43, "largest_force_left_eV_per_angstrom": 0.071, "dopants": {"Ca": {"effective_coordination_number": 5.06, "oxygen_bond_angstrom": 2.347, "share_of_its_oxygens_on_Si": 0.57, "share_of_its_oxygens_on_Hf": 0.48}, "Zr": {"effective_coordination_number": 4.77, "oxygen_bond_angstrom": 2.041, "share_of_its_oxygens_on_Si": 0.39, "share_of_its_oxygens_on_Hf": 0.56}}, "Si_O_Si_bridges": 41, "oxygens_on_one_Si": 14, "O_O_bonds": 0}, "structure_from_the_learned_potentials": {"cell_angstrom": [10.5, 10.5, 29.0], "elements": "O O O O Si O O Si Si Si O O Si O O O O Si Si O O O O O Si Si O Si O O O O O Si Si Si O Si Si Si Si O O O O O O Si O O O O O O O O O O Si Si Si O O Si O O Si O O O Si O O O O O Hf O O Hf O O O O Hf O O O O O O O Hf O Hf O Hf O O Hf O O Hf Hf Hf Hf O Hf Hf O O Hf O O Hf O O O O O O Hf Hf O Hf O O O O O Hf Hf Hf O O Hf O Hf O O Hf O O O O O O Zr Zr Ca Ca O O Ca O Zr O O Ca O O Zr O O", "tags": "10110100000110001001000101100101011111111000110110010101111011101001000121111222212212211111221112221112111221121212212121112112121222221221122211111111111111111111", "positions_angstrom": [[2.495, 6.568, 10.466], [8.428, 9.501, 7.498], [1.466, 2.536, 9.542], [3.499, 7.472, 14.766], [6.46, 1.243, 6.022], [4.915, 7.782, 10.84], [7.334, 5.438, 5.739], [0.918, 10.482, 6.536], [5.293, 10.36, 8.267], [8.407, 6.592, 6.197], [3.147, 2.494, 6.105], [0.067, 4.536, 12.885], [8.247, 1.171, 13.105], [2.041, 4.934, 6.075], [6.105, 4.55, 7.989], [6.341, 0.931, 7.614], [5.319, 10.272, 9.885], [0.314, 2.493, 8.349], [7.405, 8.448, 8.194], [2.209, 9.706, 10.23], [0.814, 1.424, 7.259], [8.409, 8.034, 5.367], [5.873, 8.886, 7.805], [4.8, 5.405, 10.025], [0.693, 5.272, 6.943], [5.99, 8.985, 10.642], [9.334, 2.112, 13.863], [3.574, 0.929, 6.15], [9.287, 2.164, 8.742], [5.898, 4.406, 12.241], [3.861, 0.274, 7.626], [3.553, 9.469, 12.579], [2.281, 0.068, 5.638], [0.816, 9.5, 9.374], [3.606, 5.893, 14.267], [1.545, 3.973, 13.15], [8.662, 10.165, 13.712], [1.028, 6.546, 9.749], [8.394, 2.304, 10.153], [9.603, 4.832, 11.63], [2.405, 10.278, 11.766], [7.872, 6.982, 7.69], [10.147, 10.115, 5.588], [5.003, 0.852, 5.352], [8.352, 1.095, 11.447], [0.324, 8.0, 9.899], [0.218, 3.897, 7.608], [6.95, 5.285, 13.004], [4.222, 2.916, 10.03], [9.927, 5.966, 6.172], [1.153, 6.205, 8.171], [6.44, 9.341, 12.126], [7.592, 0.254, 5.362], [0.991, 10.355, 12.609], [3.555, 4.084, 8.116], [6.859, 2.589, 9.932], [4.018, 6.34, 12.657], [8.323, 5.696, 12.117], [2.682, 2.646, 10.609], [6.264, 4.364, 6.357], [4.016, 6.407, 10.989], [10.186, 10.45, 9.892], [10.494, 5.594, 10.51], [4.898, 4.13, 9.029], [9.186, 3.447, 10.97], [6.743, 2.852, 5.907], [3.355, 4.049, 6.49], [2.352, 3.808, 11.716], [0.94, 9.397, 7.74], [4.732, 4.597, 5.802], [8.635, 9.6, 5.889], [7.377, 8.549, 9.837], [4.602, 9.581, 21.832], [9.147, 4.184, 16.223], [0.47, 2.923, 18.611], [5.916, 6.265, 17.679], [9.589, 4.325, 18.126], [7.371, 0.835, 23.592], [2.073, 9.579, 21.626], [0.831, 2.581, 23.215], [7.371, 7.837, 23.604], [6.851, 1.726, 13.656], [7.371, 4.33, 23.598], [4.928, 4.335, 23.641], [5.087, 8.336, 13.334], [4.928, 7.829, 23.643], [4.606, 2.583, 21.827], [8.534, 7.796, 19.904], [6.105, 0.902, 19.253], [8.485, 4.379, 19.979], [2.861, 4.371, 19.961], [3.334, 9.272, 17.736], [6.076, 2.582, 23.221], [9.85, 9.581, 21.835], [4.72, 4.477, 17.358], [5.783, 9.217, 14.926], [7.08, 2.578, 19.582], [4.929, 0.834, 23.643], [7.322, 6.09, 21.643], [6.075, 9.581, 23.224], [7.452, 4.474, 14.329], [3.384, 7.845, 19.977], [9.777, 1.037, 18.124], [0.826, 6.082, 23.217], [2.309, 2.489, 19.339], [2.201, 9.588, 19.529], [1.065, 0.54, 18.854], [3.488, 7.831, 22.112], [6.07, 6.082, 23.224], [0.868, 8.097, 19.34], [3.588, 2.816, 17.828], [8.735, 7.833, 22.126], [3.373, 6.239, 17.906], [7.321, 9.583, 21.639], [7.124, 6.054, 19.511], [4.605, 6.084, 21.824], [10.183, 4.335, 23.646], [1.592, 2.588, 13.96], [2.124, 7.835, 23.59], [7.288, 0.908, 16.277], [9.851, 6.085, 21.831], [2.068, 6.222, 19.441], [7.29, 9.616, 19.447], [3.308, 0.818, 20.017], [3.491, 4.333, 22.109], [6.119, 3.311, 16.591], [0.456, 5.791, 18.389], [2.078, 2.584, 21.626], [6.154, 9.233, 17.723], [2.124, 4.328, 23.583], [4.794, 7.82, 18.327], [3.493, 0.832, 22.11], [8.739, 4.334, 22.124], [10.184, 0.833, 23.644], [9.854, 2.585, 21.832], [0.83, 9.579, 23.216], [8.533, 8.006, 16.2], [8.741, 0.833, 22.121], [2.124, 0.83, 23.58], [6.024, 7.805, 19.865], [9.742, 7.732, 17.997], [2.075, 6.088, 21.63], [10.182, 7.83, 23.648], [7.326, 2.587, 21.637], [8.563, 0.864, 20.018], [2.98, 1.315, 11.503], [10.12, 0.973, 16.193], [7.631, 9.633, 15.55], [0.58, 0.964, 14.376], [7.418, 6.104, 15.867], [5.156, 0.892, 17.216], [5.932, 4.249, 19.24], [8.924, 9.669, 18.143], [9.21, 9.343, 11.456], [8.376, 2.569, 18.044], [2.364, 8.702, 16.011], [6.449, 6.761, 13.616], [4.473, 5.138, 15.383], [5.626, 2.296, 11.788], [0.691, 8.067, 16.598], [2.092, 10.412, 15.243], [7.812, 2.827, 15.505], [8.454, 6.088, 17.991], [2.221, 5.132, 14.051]]}, "structure_after_r2SCAN": {"cell_angstrom": [10.5, 10.5, 29.0], "elements": "O O O O Si O O Si Si Si O O Si O O O O Si Si O O O O O Si Si O Si O O O O O Si Si Si O Si Si Si Si O O O O O O Si O O O O O O O O O O Si Si Si O O Si O O Si O O O Si O O O O O Hf O O Hf O O O O Hf O O O O O O O Hf O Hf O Hf O O Hf O O Hf Hf Hf Hf O Hf Hf O O Hf O O Hf O O O O O O Hf Hf O Hf O O O O O Hf Hf Hf O O Hf O Hf O O Hf O O O O O O Zr Zr Ca Ca O O Ca O Zr O O Ca O O Zr O O", "tags": "10110100000110001001000101100101011111111000110110010101111011101001000121111222212212211111221112221112111221121212212121112112121222221221122211111111111111111111", "positions_angstrom": [[2.523, 6.653, 10.422], [8.428, 9.501, 7.498], [1.468, 2.552, 9.531], [3.747, 7.526, 14.663], [6.46, 1.243, 6.022], [4.975, 7.848, 10.746], [7.334, 5.438, 5.739], [0.918, 10.482, 6.536], [5.293, 10.36, 8.267], [8.407, 6.592, 6.197], [3.147, 2.494, 6.105], [0.05, 4.726, 12.807], [8.314, 1.229, 12.93], [2.041, 4.934, 6.075], [6.105, 4.55, 7.989], [6.341, 0.931, 7.614], [5.363, 10.335, 9.88], [0.314, 2.493, 8.349], [7.405, 8.448, 8.194], [2.33, 9.705, 10.181], [0.814, 1.424, 7.259], [8.409, 8.034, 5.367], [5.873, 8.886, 7.805], [4.81, 5.45, 9.962], [0.693, 5.272, 6.943], [6.053, 9.046, 10.598], [9.484, 2.173, 13.554], [3.574, 0.929, 6.15], [9.287, 2.164, 8.742], [5.894, 4.448, 12.189], [3.861, 0.274, 7.626], [3.648, 9.499, 12.563], [2.281, 0.068, 5.638], [0.899, 9.532, 9.371], [3.698, 5.972, 14.113], [1.549, 4.203, 13.043], [8.71, 10.238, 13.534], [1.054, 6.59, 9.722], [8.357, 2.371, 10.092], [9.595, 4.89, 11.516], [2.501, 10.28, 11.715], [7.872, 6.982, 7.69], [10.147, 10.115, 5.588], [5.003, 0.852, 5.352], [8.317, 1.113, 11.277], [0.367, 8.048, 9.904], [0.218, 3.897, 7.608], [7.009, 5.314, 12.858], [4.219, 2.938, 10.037], [9.927, 5.966, 6.172], [1.153, 6.205, 8.171], [6.538, 9.404, 12.064], [7.592, 0.254, 5.362], [1.09, 10.285, 12.56], [3.555, 4.084, 8.116], [6.831, 2.725, 9.879], [4.114, 6.407, 12.537], [8.296, 5.775, 11.883], [2.674, 2.699, 10.594], [6.264, 4.364, 6.357], [4.056, 6.486, 10.892], [10.329, 10.528, 9.915], [10.517, 5.6, 10.407], [4.898, 4.13, 9.029], [9.195, 3.463, 10.948], [6.743, 2.852, 5.907], [3.355, 4.049, 6.49], [2.335, 3.934, 11.617], [0.94, 9.397, 7.74], [4.732, 4.597, 5.802], [8.635, 9.6, 5.889], [7.433, 8.585, 9.819], [5.113, 9.847, 21.401], [9.599, 4.42, 15.835], [0.911, 3.159, 18.268], [6.391, 6.474, 17.238], [10.089, 4.585, 17.713], [7.882, 1.1, 23.16], [2.584, 9.845, 21.194], [1.342, 2.847, 22.783], [7.881, 8.103, 23.172], [6.975, 1.848, 13.531], [7.881, 4.596, 23.166], [5.438, 4.601, 23.209], [5.254, 8.351, 13.249], [5.438, 8.095, 23.212], [5.117, 2.849, 21.396], [9.03, 8.06, 19.504], [6.589, 1.151, 18.89], [8.974, 4.614, 19.556], [3.341, 4.624, 19.524], [3.838, 9.545, 17.321], [6.586, 2.848, 22.789], [10.36, 9.846, 21.403], [5.107, 4.686, 17.043], [5.887, 9.312, 14.819], [7.521, 2.869, 19.15], [5.439, 1.1, 23.212], [7.832, 6.356, 21.211], [6.585, 9.847, 22.792], [7.686, 4.531, 14.11], [3.886, 8.107, 19.545], [10.236, 1.298, 17.832], [1.336, 6.348, 22.785], [2.753, 2.726, 18.965], [2.697, 9.836, 19.096], [1.574, 0.785, 18.396], [3.998, 8.097, 21.68], [6.581, 6.348, 22.792], [1.357, 8.342, 18.97], [4.008, 3.007, 17.457], [9.245, 8.099, 21.694], [3.859, 6.472, 17.547], [7.831, 9.849, 21.207], [7.588, 6.296, 19.103], [5.115, 6.349, 21.392], [10.694, 4.601, 23.214], [1.67, 2.852, 13.879], [2.635, 8.1, 23.158], [7.603, 1.088, 16.01], [10.361, 6.351, 21.399], [2.538, 6.489, 19.029], [7.758, 9.877, 19.059], [3.797, 1.064, 19.592], [4.001, 4.598, 21.677], [6.547, 3.496, 16.433], [0.956, 6.064, 17.917], [2.588, 2.85, 21.194], [6.657, 9.461, 17.338], [2.635, 4.594, 23.152], [5.266, 8.036, 17.881], [4.003, 1.098, 21.678], [9.249, 4.6, 21.692], [10.694, 1.099, 23.212], [10.364, 2.851, 21.4], [1.34, 9.845, 22.784], [8.987, 8.215, 15.847], [9.252, 1.099, 21.689], [2.634, 1.095, 23.148], [6.501, 8.045, 19.426], [10.211, 7.996, 17.622], [2.585, 6.354, 21.199], [10.692, 8.096, 23.216], [7.837, 2.853, 21.205], [9.052, 1.14, 19.604], [2.95, 1.368, 11.511], [10.328, 1.277, 15.885], [7.794, 9.743, 15.422], [0.79, 1.147, 14.142], [8.028, 6.234, 15.507], [5.474, 1.184, 16.891], [6.376, 4.55, 18.974], [9.363, 9.921, 17.765], [9.28, 9.368, 11.394], [8.835, 2.832, 17.625], [2.798, 9.128, 15.59], [6.573, 6.797, 13.504], [4.578, 5.091, 15.113], [5.649, 2.336, 11.764], [1.148, 8.555, 16.274], [2.473, 10.902, 14.994], [8.235, 2.943, 15.292], [8.942, 6.33, 17.618], [2.225, 5.392, 13.91]]}, "run_times": ["melt and quench of 2 cells with the learned potential PET-MAD, 64 runs (164 atoms): 1,963 to 5,732 s each on 4 vCPUs (AMD EPYC, Intel Xeon).", "r²SCAN relaxation, 127 runs (164 atoms): 104 to 916 s each on 16 vCPUs (AMD EPYC, Intel Xeon).", "HSE06 single point, 4 runs (164 atoms): 477 to 692 s each on 16 vCPUs (AMD EPYC, Intel Xeon)."]}